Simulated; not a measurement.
{"formula": "VPd6In", "space_group": "P4/mmm", "property": "surface energy and work function", "of": {"face": "(0 0 1)", "terminations": ["PdIn, with 2 Pd at 2.07 Å beneath it as cut", "2 Pd, with VPd at 1.88 Å beneath it as cut"]}, "method": {"name": "r²SCAN on a slab", "program": "dft", "known_error": "In our r²SCAN tests on four faces of Fe and Ni, work functions were 0.25 to 1.0 eV too low, and Fe's mean surface energy matched measurement; other magnets' are untested."}, "notes": ["The slab was started in the crystal's magnetic order, and no other was tried at the face.", "The surface stress is rough: in our test on one face of a metal, it went from 0.8 to 1.9 N/m with the mesh and the thickness.", "The moments are sizes, for each element's outermost atoms, however deep those lie. Each is within a sphere whose radius is about 0.4 of its atom's shortest bond, so a change in that bond at the face changes the value by that alone.", "The cut breaks 25.9 Pd–In (2.85 Å) and 25.9 Pd–Pd (2.85 Å) bonds per nm², for the two new faces together.", "The slab's two sides differ, so its energy and stress are their means, and any pair of numbers is in the order of the terminations.", "The slab is bare and stoichiometric. A learned potential (PET-OMat) chose its cut and starting positions, from which r²SCAN relaxed it, with its middle held. A reconstruction may have been missed, and no other thickness was tried.", "The remaining notes are on the crystal's structure and ground state.", "r²SCAN can give a metal moments that are too large, or that the real one lacks, and can choose the wrong order."], "values": {"mean_surface_energy_J_per_m2": 1.41, "work_function_eV": [4.17, 4.68], "mean_tensile_surface_stress_averaged_over_directions_N_per_m": 1.6, "outer_atoms_move_out_from_slab_middle_A": [{"Pd": -0.05, "In": -0.02}, {"Pd": -0.04}], "moment_within_spheres_of_topmost_atoms_μB": [{"V": 1.64}, {"V": 1.56}], "their_moment_within_spheres_in_the_crystal_μB": [{"V": 1.59}, {"V": 1.59}]}, "structure": {"cell": {"a": 3.926, "c": 7.909}, "sites": [["V", "1a", 0, 0, 0], ["Pd", "1c", 0.5, 0.5, 0], ["Pd", "1d", 0.5, 0.5, 0.5], ["Pd", "4i", 0, 0.5, 0.2381], ["In", "1b", 0, 0, 0.5]], "relaxed_in": "r²SCAN", "starting_structure": "a calculated one from the Alexandria database", "slab": {"atoms": 32, "thickness_A": 15.8, "surface_cell": {"a": 5.55, "b": 5.55, "gamma": 90.0}}}, "ground_state": {"method": "r²SCAN", "program": "dft", "energy_above_hull_meV_per_atom": 0, "magnetic_order": "antiferromagnetic"}, "run_times": {"this_property": ["The learned potential PET-OMat, first guess at the structure, which DFT may not use (16 atoms): 14 s on 4 vCPUs (AMD EPYC).", "The learned potential PET-OMat, screening and relaxations of candidate slabs, 3 runs (at most 96 atoms): from 35 s (1 face) to 2.0 min (12 faces) on 16 vCPUs (Intel Xeon), summing to 4.1 min.", "r²SCAN relaxation in a fixed cell, 5 runs (spin-polarised, cell with vacuum): from 66 s (32 atoms, 49 k-points, 4 steps) to 11 min (48 atoms, 25 k-points, 5 steps) on 16 vCPUs (Intel Xeon), summing to 34 min.", "r²SCAN single point, 8 runs (spin-polarised): from 2.0 min (16 atoms, 833 k-points) to 10 min (48 atoms, 49 k-points, cell with vacuum) on 16 vCPUs (Intel Xeon), summing to 45 min.", "Together these used 22 vCPU-hours.", "These runs were for 5 cuts of its faces together."]}}